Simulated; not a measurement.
{"formula": "Ag2BiF5", "space_group": "Pnma", "property": "refractive index and optical absorption", "method": {"name": "r²SCAN with spin–orbit coupling, by independent particles, with the shift that would give HSE06's gap without the coupling, and without excitons, local fields or phonons", "program": "dft", "known_error": "In our tests it missed 15 measured gaps of compounds of Tl, Pb or Bi by 0.4 eV on average, mostly too low, and eight refractive indices were 4% too high."}, "notes": ["Each transition is smeared by 0.1 eV, which limits how well an onset is placed.", "The remaining notes are on the crystal's structure and ground state.", "r²SCAN puts Cu's and Ag's filled d levels too high, so such a compound's gap is typically 1 to 2 eV too narrow, and can close.", "With spin–orbit coupling a gap in r²SCAN is usually too narrow, so it needn't be nearer the real one than the gap without."], "caution": "The crystal's structure or ground state is in some doubt; see the notes after the results.", "structure": {"cell": {"a": 9.92, "b": 7.361, "c": 6.255}, "sites": [["Ag", "8d", 0.1665, 0.0066, 0.0442], ["Bi", "4c", 0.0071, 0.25, 0.5778], ["F", "4c", 0.0036, 0.25, 0.9484], ["F", "4c", 0.1804, 0.25, 0.3489], ["F", "4c", 0.2797, 0.25, 0.8148], ["F", "8d", 0.0885, 0.5421, 0.6572]], "relaxed_in": "r²SCAN", "starting_structure": "a calculated one from the Alexandria database"}, "values": {"refractive_index_at_long_wavelengths": 1.84, "electronic_permittivity": 3.37, "refractive_index_at_589_nm": 1.87, "refractive_index_at_589_nm_by_polarisation": {"along a": 1.88, "along b": 1.86, "along c": 1.88}, "birefringence_at_long_wavelengths": 0.018, "birefringence_at_589_nm": 0.021, "abbe_number": 32, "onset_of_direct_absorption_at_1_per_μm_eV": 4.43, "onset_above_band_gap_eV": 0.23, "onset_of_direct_absorption_at_10_per_μm_eV": 5.02, "direct_absorption_at_589_nm_per_μm": 0, "efficiency_of_an_ideal_solar_cell_0.5_μm_thick_by_direct_absorption_percent": 0.0}, "ground_state": {"method": "r²SCAN", "program": "dft", "energy_above_hull_meV_per_atom": 21, "magnetic_order": "none"}, "notes_on_the_results": {"notes": ["Every transition is moved up by 1.41 eV, which without the coupling would make the least direct gap 4.55 eV, as in HSE06. The coupling narrows r²SCAN's least direct gap by 0.35 eV, to 2.78 eV, which the shift makes 4.20 eV. It narrows r²SCAN's band gap by 0.35 eV, and the same change turns the 4.55 eV in HSE06 into 4.20 eV.", "Some polarisation reaches 1 per μm at 4.35 eV, and at 4.59 eV all of them do, a spread of 0.25 eV. By axis, it is first reached at 4.45 eV along a, 4.35 eV along b and 4.59 eV along c.", "Up to 11 eV, the mean ε₂, smoothed by 0.1 eV, has peaks of 3.3 at 6.2 eV and 2.9 at 8.6 eV.", "Without the coupling, by the same functional and shift, absorption would reach 1 per μm at 4.92 eV, which is 0.37 eV above its band gap of 4.55 eV; the spread between polarisations would be 0.11 eV; the index at 589 nm would be 1.84; the Abbe number would be 37.4; a film's efficiency would be 0.0%.", "HSE06's own gap with the coupling is 4.06 eV, where this spectrum takes 4.20.", "The remaining notes are on the crystal's structure and ground state.", "The ground state's band edges weren't searched for again with spin–orbit coupling, so its gap with that may be too wide."]}, "run_times": {"this_property": ["r²SCAN single point (32 atoms, 24 k-points): 19 s on 4 vCPUs (AMD EPYC).", "r²SCAN single point (32 atoms, 90 k-points): 13 s on 16 vCPUs (AMD EPYC).", "HSE06 single point with band energies (32 atoms, 18 k-points, bands at 6 k-points): 38 s on 16 vCPUs (AMD EPYC).", "r²SCAN+SOC single point with band energies (32 atoms, 24 k-points, with a search for the band edges over many further k-points): 33 s on 16 vCPUs (AMD EPYC).", "r²SCAN+SOC single point with independent-particle optics (32 atoms, 24 k-points, 648-point k-mesh for the optics, 546 bands): 14 min on 16 vCPUs (AMD EPYC).", "r²SCAN single point with independent-particle optics (32 atoms, 24 k-points, 648-point k-mesh for the optics, 273 bands): 2.5 min on 16 vCPUs (AMD EPYC).", "r²SCAN single point with independent-particle optics (32 atoms, 36 k-points, 18-point k-mesh for the optics, 273 bands, k·p interpolation between the k-points): 3.1 min on 4 vCPUs (AMD EPYC).", "Together these used 5.0 vCPU-hours."]}}